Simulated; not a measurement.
{"formula": "PbMg(CO3)2", "space_group": "R-3", "property": "relaxed structure and formation energy", "method": {"name": "r²SCAN", "program": "dft", "known_error": "On oxides and halides in our tests, it missed measured formation enthalpies by 0.07 eV per atom and volumes by 1% on average. Its competing phases and elements may have used any of our builds. Put on one zero, their energies agreed within 0.13 meV per atom in nine of ten, but about one magnetic run in fifty ended in another state."}, "notes": ["A learned potential took the relaxation's first steps, and DFT finished it. No distortion of lower symmetry was looked for, except any that an order of spins or orbitals brings, so the crystal may be unstable against one.", "The values with spin–orbit coupling rest on a further run, with no atom moved. All the others leave it out. In our tests on four compounds of Pb, formation energies lay 0.12 eV per atom below measured enthalpies on average without the coupling, and 0.03 below with it.", "The hull is built from a list of measured and predicted phases of these elements, in the same method. Most of those were relaxed by a learned potential and then loosely by DFT, which in a few left the potential's cell as it was.", "Without spin–orbit coupling, which lowers free atoms of Tl, Pb, Bi and Po, the cohesive energy is too high.", "The formation energy is relative to fcc Pb, hcp Mg, graphite and O₂ molecules.", "Our list of phases has no other structure of this formula, so none was compared.", "The gap in r²SCAN is typically 20 to 30% too narrow, by our tests.", "With spin–orbit coupling a gap in r²SCAN is usually too narrow, so it needn't be nearer the real one than the gap without."], "values": {"formation_energy_eV_per_atom": -1.854, "energy_above_hull_meV_per_atom": 0, "cohesive_energy_eV_per_atom": 5.53, "band_gap_eV": 4.81, "gap_is_direct": false, "least_direct_gap_eV": 4.99, "density_g_per_cm3": 5.02, "volume_Å3_per_atom": 11.63, "magnetic_order": "none", "formation_energy_with_spin_orbit_eV_per_atom": -1.818, "band_gap_with_spin_orbit_eV": 4.22, "least_direct_gap_with_spin_orbit_eV": 4.34, "dimensions_of_bonding": 3, "is_polar": false, "nearest_neighbours_Å": {"C–O": 1.28, "Mg–O": 2.07, "Pb–O": 2.59}, "neighbours": {"Pb": "6 O at 2.59 Å [PbO₆ octahedron]", "Mg": "6 O at 2.07 Å [MgO₆ octahedron]", "C": "3 O at 1.28 Å", "O": "1 C at 1.28 Å, 1 Mg at 2.07 Å and 1 Pb at 2.59 Å"}, "shortest_distances_of_other_pairs_Å": {"Pb–Mg": 3.96}, "lowest_mixture_of_other_formulas": [{"formula": "MgCO3", "space_group": "R-3c", "share_of_atoms": 0.5, "formation_energy_eV_per_atom": -2.211, "structure_is_from": "the Materials Project"}, {"formula": "PbCO3", "space_group": "Pnma", "share_of_atoms": 0.5, "formation_energy_eV_per_atom": -1.494, "structure_is_from": "the Materials Project"}], "energy_above_that_mixture_meV_per_atom": -2}, "structure": {"cell": {"a": 4.94, "c": 16.513}, "sites": [["Pb", "3a", 0, 0, 0], ["Mg", "3b", 0, 0, 0.5], ["C", "6c", 0, 0, 0.239], ["O", "18f", 0.0471, 0.4448, 0.9071]], "relaxed_in": "r²SCAN", "before_relaxation": {"source": "a calculated one, made by putting other elements into a structure from the Materials Project or the Crystallography Open Database and relaxing it with the learned potential PET-OMat", "space_group": "R-3", "cell": {"a": 5.005, "c": 16.668}, "sites": [["Pb", "3a", 0, 0, 0], ["Mg", "3b", 0, 0, 0.5], ["C", "6c", 0, 0, 0.2388], ["O", "18f", 0.049, 0.4426, 0.9069]]}}, "notes_on_the_results": {"notes": ["Through its 6 O, Pb shares corners with 6 Mg and 6 C. Through its 6 O, Mg shares corners with 6 Pb and 6 C. Through its 3 O, C shares corners with 3 Pb and 3 Mg.", "The relaxed crystal is itself among the listed phases, one from our own calculations.", "No moments survive from a start with parallel spins.", "The band gap is indirect, from a point near k = (0.17, 0.16, 1.2) to the zone-boundary point k = (0, 0.5, 1). The least direct gap lies at a point near k = (0.07, 0.32, 1.11). Here k is in the reciprocal axes of the conventional cell."]}, "run_times": {"relaxation_and_ground_state": ["r²SCAN single point, 2 runs (10 atoms): 6 s (4×4×4 k-mesh) and 9 s (81 k-points, spin-polarised) on 4 vCPUs (Intel Xeon).", "r²SCAN relaxation (10 atoms, 81 k-points, 7 steps): 12 s on 4 vCPUs (Intel Xeon).", "r²SCAN relaxation (10 atoms, 400 k-points, 2 steps): 5 s on 16 vCPUs (AMD EPYC).", "r²SCAN single point with band energies, 3 runs (10 atoms, 81 k-points): from 10 s (bands at 57 k-points) to 13 s (bands at 131 k-points) on 4 vCPUs (Intel Xeon), summing to 36 s.", "r²SCAN+SOC single point with band energies (10 atoms, 4×4×4 k-mesh, bands at 11 k-points): 13 s on 4 vCPUs (Intel Xeon).", "r²SCAN+SOC single point with band energies (10 atoms, 4×4×4 k-mesh, with a search for the band edges over many further k-points): 5 s on 16 vCPUs (AMD EPYC).", "Together these used 7.7 vCPU-minutes."]}}